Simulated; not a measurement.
{"formula": "La2N2Te", "space_group": "C2/c", "property": "infrared spectrum", "method": {"name": "r²SCAN, from the harmonic vibrations at Γ and the Born charges", "program": "dft", "known_error": "In our tests of r²SCAN on 200 measured infrared and Raman lines of 41 crystals, half of the frequencies were within 1.6% and nine in ten within 7%, soft ones worst, but no intensity was compared with a measurement."}, "notes": ["By symmetry, the optical modes are 7Ag + 8Bg, seen in Raman spectra alone; and 6Au + 6Bu, seen in infrared spectra alone.", "Only a few kinds of bond are examined in naming a mode's motion, so it may also stretch others.", "The lines are at their harmonic, transverse frequencies. Stability away from Γ wasn't calculated. Intensities are areas, averaged over directions and for a mole of the formula as it's written. A relative one has the largest as 100, and is null where symmetry forbids the line. Brackets give the direction of the field that is absorbed. Only the main shares of the kinetic energy are given.", "The values leave out spin–orbit coupling."], "caution": "The crystal's structure or ground state is in some doubt; see the notes after the results.", "structure": {"cell": {"a": 14.882, "b": 4.364, "c": 6.896, "beta": 100.18}, "sites": [["La", "8f", 0.1545, 0.2212, 0.1512], ["N", "8f", 0.2258, 0.3705, 0.5306], ["Te", "4e", 0, 0.7254, 0.25]], "relaxed_in": "r²SCAN", "starting_structure": "a calculated one from the Alexandria database"}, "values": {"infrared_active_lines": 12, "strongest_line_cm-1": 297, "its_intensity_km_per_mol": 1216, "total_intensity_km_per_mol": 4605, "highest_polar_longitudinal_frequency_cm-1": 494, "lines": [{"frequency_cm-1": 76, "symmetry": "Ag", "relative_intensity": null, "raman_active": true, "kinetic_energy": "La 77%, Te 23%"}, {"frequency_cm-1": 79, "symmetry": "Bg", "relative_intensity": null, "raman_active": true, "kinetic_energy": "La 78%, Te 21%"}, {"frequency_cm-1": 97, "symmetry": "Ag", "relative_intensity": null, "raman_active": true, "kinetic_energy": "Te 57%, La 42%"}, {"frequency_cm-1": 98, "symmetry": "Bu (⊥ b)", "relative_intensity": 14, "raman_active": false, "kinetic_energy": "Te 56%, La 42%"}, {"frequency_cm-1": 99, "symmetry": "Au (∥ b)", "relative_intensity": 10, "raman_active": false, "kinetic_energy": "Te 51%, La 49%"}, {"frequency_cm-1": 105, "symmetry": "Bg", "relative_intensity": null, "raman_active": true, "kinetic_energy": "La 67%, Te 32%"}, {"frequency_cm-1": 109, "symmetry": "Bu (⊥ b)", "relative_intensity": 5, "raman_active": false, "kinetic_energy": "La 68%, Te 24%"}, {"frequency_cm-1": 111, "symmetry": "Au (∥ b)", "relative_intensity": 1, "raman_active": false, "kinetic_energy": "La 72%, Te 19%"}, {"frequency_cm-1": 113, "symmetry": "Bg", "relative_intensity": null, "raman_active": true, "kinetic_energy": "Te 78%, La 22%"}, {"frequency_cm-1": 123, "symmetry": "Ag", "relative_intensity": null, "raman_active": true, "kinetic_energy": "La 81%, Te 19%"}, {"frequency_cm-1": 136, "symmetry": "Bg", "relative_intensity": null, "raman_active": true, "kinetic_energy": "Te 64%, La 35%"}, {"frequency_cm-1": 138, "symmetry": "Bu (⊥ b)", "relative_intensity": 14, "raman_active": false, "kinetic_energy": "Te 52%, La 44%"}, {"frequency_cm-1": 140, "symmetry": "Au (∥ b)", "relative_intensity": 0, "raman_active": false, "kinetic_energy": "La 99%"}, {"frequency_cm-1": 173, "symmetry": "Bg", "relative_intensity": null, "raman_active": true, "kinetic_energy": "La 95%"}, {"frequency_cm-1": 176, "symmetry": "Bu (⊥ b)", "relative_intensity": 28, "raman_active": false, "kinetic_energy": "N 87%", "motion": "shifts N₂ groups"}, {"frequency_cm-1": 180, "symmetry": "Au (∥ b)", "relative_intensity": 54, "raman_active": false, "kinetic_energy": "N 90%", "motion": "shifts N₂ groups"}, {"frequency_cm-1": 185, "symmetry": "Ag", "relative_intensity": null, "raman_active": true, "kinetic_energy": "La 97%"}, {"frequency_cm-1": 297, "symmetry": "Bu (⊥ b)", "relative_intensity": 100, "raman_active": false, "kinetic_energy": "N 92%", "motion": "shifts N₂ groups"}, {"frequency_cm-1": 320, "symmetry": "Ag", "relative_intensity": null, "raman_active": true, "kinetic_energy": "N 97%", "motion": "turns N₂ groups"}, {"frequency_cm-1": 335, "symmetry": "Bg", "relative_intensity": null, "raman_active": true, "kinetic_energy": "N 99%", "motion": "turns N₂ groups"}, {"frequency_cm-1": 338, "symmetry": "Au (∥ b)", "relative_intensity": 25, "raman_active": false, "kinetic_energy": "N 99%", "motion": "shifts N₂ groups"}, {"frequency_cm-1": 390, "symmetry": "Ag", "relative_intensity": null, "raman_active": true, "kinetic_energy": "N 100%", "motion": "turns N₂ groups"}, {"frequency_cm-1": 405, "symmetry": "Bg", "relative_intensity": null, "raman_active": true, "kinetic_energy": "N 98%", "motion": "turns N₂ groups"}, {"frequency_cm-1": 426, "symmetry": "Bu (⊥ b)", "relative_intensity": 64, "raman_active": false, "kinetic_energy": "N 94%", "motion": "shifts N₂ groups"}, {"frequency_cm-1": 441, "symmetry": "Au (∥ b)", "relative_intensity": 62, "raman_active": false, "kinetic_energy": "N 95%", "motion": "shifts N₂ groups"}, {"frequency_cm-1": 1012, "symmetry": "Ag", "relative_intensity": null, "raman_active": true, "kinetic_energy": "N 100%", "motion": "stretches N–N"}, {"frequency_cm-1": 1018, "symmetry": "Bg", "relative_intensity": null, "raman_active": true, "kinetic_energy": "N 100%", "motion": "stretches N–N"}]}, "ground_state": {"method": "r²SCAN", "program": "dft", "energy_above_hull_meV_per_atom": 32, "magnetic_order": "none"}, "notes_on_the_results": {"notes": ["The Born charges, as means over directions and each element's atoms, are 4.16 for La, −2.91 for N and −2.49 for Te. A line's dipole needn't follow from the mean Born charges, since their principal values run from −3.68 to −2.11 for N and from −3.14 to −2.05 for Te.", "The remaining notes are on the crystal's structure and ground state.", "Without spin–orbit coupling, a narrow gap in r²SCAN of a compound of Sb, Te, Hg or Tl can be too wide as well as too narrow."]}, "run_times": {"this_property": ["r²SCAN DFPT Γ-point phonons, permittivity and Born charges with their ground state (10 atoms, 120 k-points, further k-points of its own for the field's response): 90 s on 16 vCPUs (Intel Xeon)."]}}